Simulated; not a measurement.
{"formula": "CoNb3Te8", "space_group": "P-6m2", "property": "electric field gradients and quadrupole couplings", "method": {"name": "r²SCAN+rVV10", "program": "dft", "known_error": "In our tests on 74 crystals, none a known magnet or with a U, 83 quadrupole couplings lay typically 10% from the measured ones, but small ones can be far off, and in four salts with nearly degenerate d orbitals Fe's Mössbauer splittings were mostly 1.6 to 3 times too large."}, "notes": ["The gradients are for atoms at rest. Vzz is the tensor's principal value of largest size. A coupling is the size of eQVzz/h, for the isotope's tabulated quadrupole moment Q (Stone, IAEA, INDC(NDS)-0833, 2021). A site's number counts its element's sites in the structure's order.", "Spin–orbit coupling is left out, which can move the gradients at and beside Te. In our tests it moved some heavy elements' by next to nothing, and Bi's in Bi₂Se₃ by over half.", "At Co, Te1, Te2, Te3 and Te4, a coarser mesh of k-points may change the gradient by up to a quarter, or by 0.04 × 10²¹ V/m² where it is small.", "The remaining notes are on the crystal's structure and ground state.", "r²SCAN+rVV10 can give a metal moments that are too large, or that the real one lacks, and can choose the wrong order."], "caution": "The crystal's structure or ground state is in some doubt; see the notes after the results.", "values": {"sites": {"Co": {"Vzz_1e21_V_per_m2": 4.36, "asymmetry": 0.0, "isotope": "59Co", "quadrupole_coupling_size_MHz": 44.3, "highest_NQR_line_MHz": 9.48}, "Nb1": {"Vzz_1e21_V_per_m2": -7.94, "asymmetry": 0.0, "Vzz_axis": "along c", "isotope": "93Nb", "quadrupole_coupling_size_MHz": 61.4, "highest_NQR_line_MHz": 10.2}, "Nb2": {"Vzz_1e21_V_per_m2": -7.23, "asymmetry": 0.0, "Vzz_axis": "along c", "isotope": "93Nb", "quadrupole_coupling_size_MHz": 56.0, "highest_NQR_line_MHz": 9.33}, "Te1": {"Vzz_1e21_V_per_m2": -11.8, "asymmetry": 0.0}, "Te2": {"Vzz_1e21_V_per_m2": 8.27, "asymmetry": 0.0}, "Te3": {"Vzz_1e21_V_per_m2": -7.43, "asymmetry": 0.0}, "Te4": {"Vzz_1e21_V_per_m2": -10.4, "asymmetry": 0.0}}}, "structure": {"cell": {"a": 3.694, "c": 26.794}, "sites": [["Co", "1a", 0, 0, 0], ["Nb", "1d", "1/3", "2/3", 0.5], ["Nb", "2g", 0, 0, 0.2394], ["Te", "2g", 0, 0, 0.4319], ["Te", "2h", "1/3", "2/3", 0.0535], ["Te", "2i", "2/3", "1/3", 0.1716], ["Te", "2i", "2/3", "1/3", 0.3074]], "relaxed_in": "r²SCAN+rVV10", "starting_structure": "a calculated one, made by putting other elements into a structure from the Materials Project or the Crystallography Open Database and relaxing it with the learned potential PET-OMat"}, "ground_state": {"method": "r²SCAN+rVV10", "program": "dft", "energy_above_hull_meV_per_atom": 48, "magnetic_order": "ferrimagnetic", "kind_of_order_is_decided_in_this_method": false}, "notes_on_the_results": {"notes": ["By Löwdin's projections, Nb1's d orbitals hold 4.28 electrons, and dxy + dx²−y² − (dxz + dyz)/2 − dz² is −0.08, with z along the axis of Vzz; Nb2's d orbitals hold 4.30 electrons, and dxy + dx²−y² − (dxz + dyz)/2 − dz² is −0.09, with z along the axis of Vzz. These counts move charge from anions to cations, so they compare only between sites with like neighbours, and to about 0.03 electron. A positive imbalance makes Vzz more positive, but uneven p orbitals, which aren't counted, often outweigh it.", "The gradients are those of the magnetic state, whose order, uneven filling of the orbitals or slight distortion can give a site a gradient or an asymmetry that the structure's symmetry forbids. Where it makes a site's atoms differ, the largest is given. Vzz runs from −11.8 to −11.3 at Te1 and from −10.4 to −9.5 at Te4. An NQR line leaves out the hyperfine field of that order, which would split it.", "The remaining notes are on the crystal's structure and ground state.", "The magnetic order is undecided, since the lowest states are too close to rank with confidence.", "In its magnetic order, a distortion shifts atoms by up to 0.01 Å, which is averaged out in the structure that is given."]}, "run_times": {"this_property": ["r²SCAN+rVV10 single point with electric field gradients, 2 runs (12 atoms, spin-polarised): 73 s (338 k-points) and 81 s (867 k-points) on 16 vCPUs (AMD EPYC).", "r²SCAN+rVV10 single point (12 atoms, 392 k-points, spin-polarised): 1.9 min on 16 vCPUs (AMD EPYC).", "Together these used 72 vCPU-minutes."]}}